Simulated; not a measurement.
{"formula": "C10H8CuN2O6PV", "space_group": "P-1", "property": "band gap and magnetic moments under pressure", "method": {"name": "r²SCAN+rVV10, from cells of slightly less and more volume with the shape and atoms relaxed, at 0 K", "program": "dft", "known_error": "In our tests of r²SCAN on nine mostly stiff crystals without moments, the gap's dE/d ln V was on average 1.0 eV from the measured one and its dE/dP 7 meV per GPa, though a soft crystal's error per GPa can be many times that, and those tests say nothing of a magnet's slopes."}, "notes": ["Its molecules, chains or layers are only weakly bound to one another, so the modulus, and any slope per GPa, is rough.", "The remaining notes are on the crystal's structure and ground state.", "r²SCAN binds monovalent Cu in oxides too weakly against divalent Cu and the metal, by about 0.1 eV for each Cu atom in our test against measurement. So it makes Cu₂O unstable against CuO and Cu, though the real one is stable.", "Without a U, the gap in r²SCAN+rVV10 of a compound with moments on an open d shell can be several times too narrow.", "r²SCAN+rVV10 can choose the wrong magnetic order, or give one to a crystal that really has none."], "caution": "Some of these results are doubtful; see the notes after them.", "structure": {"cell": {"a": 5.485, "b": 10.099, "c": 11.574, "alpha": 73.31, "beta": 80.01, "gamma": 87.45}, "sites": [["N", "2i", 0.0774, 0.2638, 0.157], ["N", "2i", 0.4039, 0.188, 0.2991], ["H", "2i", 0.0837, 0.4931, 0.6975], ["H", "2i", 0.0803, 0.7759, 0.978], ["H", "2i", 0.1533, 0.4278, 0.4338], ["H", "2i", 0.2565, 0.8575, 0.4783], ["H", "2i", 0.3094, 0.9439, 0.6563], ["H", "2i", 0.3828, 0.4376, 0.842], ["H", "2i", 0.386, 0.5869, 0.9848], ["H", "2i", 0.468, 0.3309, 0.5662], ["Cu", "2i", 0.3315, 0.1187, 0.1656], ["V", "2i", 0.1357, 0.8001, 0.247], ["C", "2i", 0.076, 0.3379, 0.2374], ["C", "2i", 0.0868, 0.7095, 0.9192], ["C", "2i", 0.0883, 0.5534, 0.7609], ["C", "2i", 0.2556, 0.523, 0.8422], ["C", "2i", 0.2567, 0.6035, 0.9212], ["C", "2i", 0.2551, 0.2913, 0.3211], ["C", "2i", 0.2733, 0.3452, 0.417], ["C", "2i", 0.3962, 0.8137, 0.534], ["C", "2i", 0.4249, 0.863, 0.6314], ["C", "2i", 0.4492, 0.2909, 0.4907], ["P", "2i", 0.3273, 0.109, 0.8907], ["O", "2i", 0.1263, 0.2069, 0.8299], ["O", "2i", 0.1225, 0.9361, 0.2967], ["O", "2i", 0.1222, 0.6635, 0.3623], ["O", "2i", 0.2459, 0.0696, 0.0279], ["O", "2i", 0.3661, 0.9878, 0.8372], ["O", "2i", 0.4355, 0.7962, 0.1466]], "relaxed_in": "r²SCAN+rVV10", "starting_structure": "a measured one from the Crystallography Open Database"}, "values": {"gap_slope_with_pressure_meV_per_GPa": -1.7, "gap_slope_with_log_volume_eV": 0.03, "least_direct_gap_slope_with_log_volume_eV": -0.04, "log_moment_slope_with_log_volume": null, "hydrostatic_bulk_modulus_GPa": 20.0}, "ground_state": {"method": "r²SCAN+rVV10", "program": "dft", "energy_above_hull_meV_per_atom": 204, "band_gap_eV": 1.97, "magnetic_order": "antiferromagnetic"}, "notes_on_the_results": {"notes": ["With 2% less and more volume (steps of 0.02 in ln V), and the shape and atoms relaxed, in the same magnetic order, the pressure changes by +0.43 and −0.37 GPa, which is a bulk modulus of 20.0 GPa. Each 1% of volume changes a by 0.16%, b by 0.32% and c by 0.36%, and the angles too.", "The r²SCAN+rVV10 gap changes by −1 meV when squeezed and by 0 meV when stretched, so dE/d ln V is 0.03 eV and dE/dP is −1.7 meV per GPa.", "The least direct gap changes by 0 meV when squeezed and by −1 meV when stretched, so its dE/d ln V is −0.04 eV and its dE/dP is 2.0 meV per GPa.", "The moments are too weak for a slope, at 0.041 μB per atom. From the squeezed cell to the stretched one, the integral of the spin density's size is 0.041, 0.041 and 0.041 μB per atom.", "A slope of under 1 eV in the volume is within the method's error, so even its sign is unsure."]}, "run_times": {"this_property": ["r²SCAN+rVV10 relaxation in a fixed cell, 11 runs (58 atoms, 72 k-points, spin-polarised): from 3.5 min (4 steps) to 9.9 min (7 steps) on 16 vCPUs, summing to 67 min.", "r²SCAN+rVV10 single point with band energies, 3 runs (58 atoms, 72 k-points, bands at 51 k-points, spin-polarised): 2.4 to 2.9 min each on 16 vCPUs (AMD EPYC), summing to 8.0 min.", "Together these used 20 vCPU-hours."]}}